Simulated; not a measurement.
{"formula": "GaN", "space_group": "P6_3mc", "property": "point defect", "of": {"defect": "Tm on Ga's site"}, "method": {"name": "r²SCAN supercell at one k-point, searched from several starting structures in PBEsol, corrected for its size, and set against HSE06's band edges, with the energies of the states that are stable or nearly so from a larger supercell of 140 atoms, with the 4f electrons of Tm held in the core, as many as Tm³⁺ has", "program": "VASP 6.6.1, with our DFT code for the band edges and the permittivity, and pydefect 0.10.1 for the correction", "known_error": "This sort of defect wasn't checked systematically, but donors' levels deeper than 0.1 eV were 0.4 eV from measured ones on average, and anion vacancies' 0.6 eV; any level at which the 4f shell of Tm gains or loses an electron is missing, and so is any charge that needs one; formation energies were 0.5 eV off for Schottky and Frenkel pairs, nearly all in halides, and a like calculation of neutral oxygen vacancies was 0.8 eV off; those tests had no larger supercell."}, "notes": ["Charges from +2 to −2 were calculated, in a supercell of 72 atoms whose images lie 9.5 Å apart. There, at one mean-value k-point, away from Γ, VASP relaxed 17 defect structures with PBEsol, and then, with r²SCAN, the best at each charge that the defect held. A relaxation stops, often at its first step in the second functional, once it is predicted to gain under 4 meV more in the first or 8 meV in the second, and that gain is counted. One that runs out of steps may have up to 50 meV left. The size correction (after Kumagai and Oba) uses a static permittivity of 9.6 to 10.6 by axis.", "The 4f electrons of Tm are held in the core, so any band edge, level or trapping that they would bring is left out.", "N₂ is taken as no richer than at 1000 K and 1 bar, and all else is at 0 K.", "An electron that might trap itself beside it wasn't sought. Only the nearest neighbours are listed, so longer bonds may be left out. HSE06 often makes so wide a gap too narrow, by a few tenths of an eV or, in the widest, by over 2 eV, so levels may lie further from one edge or both than is given, and one just inside the true gap may be missed. The edges' error also passes into the formation energies of charged states, and of those with a shallow or localised carrier.", "The remaining notes are on the crystal's structure and ground state.", "The gap in r²SCAN is typically 20 to 30% too narrow, by our tests."], "caution": "Some of these results are doubtful; see the notes after them.", "structure": {"cell": {"a": 3.183, "c": 5.183}, "sites": [["Ga", "2b", "1/3", "2/3", 0], ["N", "2b", "1/3", "2/3", 0.3768]], "relaxed_in": "r²SCAN", "starting_structure": "a calculated one from the Materials Project"}, "values": {"host_band_gap_eV": 3.2, "stable_charges": [0], "transition_levels": [], "formation_energy_with_fermi_level_at_valence_band_top_eV": {"0": 1.52}, "formation_energy_with_fermi_level_in_mid_gap_eV": 1.52, "growth_for_these_energies": {"favours_the_defect": "most", "chemical_potentials_from_elements_at_0_K_eV": {"Tm": -2.96, "Ga": 0.0}, "in_equilibrium_with": ["solid TmN from the Materials Project"]}}, "ground_state": {"method": "r²SCAN", "program": "our DFT code", "energy_above_hull_meV_per_atom": 0, "magnetic_order": "none"}, "notes_on_the_results": {"notes": ["Aligned by the mean electrostatic potential, HSE06's valence-band top lies 0.56 eV below r²SCAN's, and its conduction-band bottom 0.30 eV above r²SCAN's, whose gap is 2.34 eV with the supercell's settings. Unless it is said below, a deep level stays put while those edges move, so its depth changes by that edge's shift.", "With r²SCAN, VASP also relaxed the states that are stable or nearly so in a larger supercell, of 140 atoms whose images lie 12.2 Å apart, and corrected them likewise. That changed their energies by −0.05 eV at 0. The results include those changes, while the structures and any other state's energy are the first cell's. Counting from the valence-band top, the first cell alone gave no level in the gap.", "The defect is neutral at every Fermi level, with no level in the gap.", "At a charge of 0, it has 4 N at 2.14 to 2.17 Å, where Ga had 4 N at 1.95 Å.", "With the Fermi level at the valence-band top, the formation energy is 4.64 eV at a charge of +2. By these runs that charge is never stable, and in a larger cell the defect may not keep it."]}, "run_times": {"this_property": ["Our DFT code, r²SCAN single point (4 atoms, 245 k-points): 5 s on 4 vCPUs (AMD EPYC).", "Our DFT code, HSE06 single point (4 atoms, 245 k-points): 9 s on 16 vCPUs (AMD EPYC).", "Our DFT code, r²SCAN single point with band energies (4 atoms, 486 k-points, bands at 4 k-points): 3 s on 4 vCPUs (AMD EPYC).", "Our DFT code, r²SCAN DFPT Γ-point phonons, permittivity and Born charges with their ground state (4 atoms, 486 k-points, 486-point k-mesh for the density and further k-points of its own for the field's response): 17 s on 4 vCPUs (AMD EPYC).", "pydefect, finite-size charge corrections, 17 runs: 2 to 3 s each on 4 vCPUs, summing to 35 s.", "Its runs, timed or not, include those on the perfect crystal, and any on an element, but not those behind its hull of competing phases."]}}